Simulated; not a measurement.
{"formula": "BaIr2Ga9", "space_group": "P6/mmm", "property": "plasma frequency and Fermi velocity", "method": {"name": "r²SCAN", "program": "The DFT code and BoltzTraP2 26.3.1", "known_error": "In our tests on 28 metals, its plasma frequencies missed the measured ones by 13% in the median and were mostly too high, most of all in the magnets Fe and FeSn, at 1.7 and 2.6 times the measured."}, "notes": ["BoltzTraP2 interpolated the bands from 90 irreducible k-points. The sums over the Fermi surface are at 300 K, without spin–orbit coupling. The plasma frequency is Drude's, unscreened. All electrons are taken to have one mean free path λ, which isn't calculated. Correlations that make electrons heavier are left out."], "values": {"plasma_frequency_eV": 3.17, "rms_fermi_velocity_1e5_m_per_s": 7.13, "resistivity_times_mean_free_path_1e-16_ohm_m2": 35.6, "lowest_plasma_frequency_eV": 2.99, "highest_plasma_frequency_eV": 3.52, "resistivity_times_mean_free_path_along_best_axis_1e-16_ohm_m2": 30.3, "resistivity_times_mean_free_path_along_worst_axis_1e-16_ohm_m2": 39.0}, "structure": {"cell": {"a": 8.126, "c": 4.03}, "sites": [["Ba", "1a", 0, 0, 0], ["Ir", "2c", "1/3", "2/3", 0], ["Ga", "3f", 0.5, 0, 0], ["Ga", "6m", 0.2064, 0.4128, 0.5]], "relaxed_in": "r²SCAN", "starting_structure": "a calculated one from the Alexandria database"}, "ground_state": {"method": "r²SCAN", "program": "dft", "energy_above_hull_meV_per_atom": 13, "magnetic_order": "none"}, "notes_on_the_results": {"notes": ["The plasma frequency is 2.99 eV in the ab plane and 3.52 along c, with a root mean square of 3.17. On their own k-mesh, these sums have 0.15 states per eV and atom at the Fermi level.", "The resistivity times λ is 39.0 × 10⁻¹⁶ Ω m² in the ab plane and 30.3 along c, with a harmonic mean of 35.6."]}, "run_times": {"this_property": ["r²SCAN single point with band energies (12 atoms, 250 k-points, bands at 49 k-points): 25 s on 4 vCPUs (AMD EPYC).", "r²SCAN single point with band energies, 2 runs (12 atoms, 250 k-points): 13 s (bands at 90 k-points) and 14 s (bands at 320 k-points) on 16 vCPUs (AMD EPYC).", "BoltzTraP2, band interpolation and Boltzmann transport, 2 runs (12 atoms, 7 bands): 7 s (49 irreducible k-points) and 8 s (90 irreducible k-points) on 4 vCPUs (Intel Xeon).", "Together these used 9.9 vCPU-minutes."]}}